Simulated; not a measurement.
{"material": "amorphous B₀.₆Al₀.₄O₁.₅ on InP", "family": "amorphous insulators on silicon, germanium and other cubic channels", "design": {"channel": "InP", "host": "B", "guest": "Al", "share": 0.4, "nitrogen": 0}, "what": "one periodic stack of amorphous B₀.₆Al₀.₄O₁.₅ and InP(001), with two interfaces", "formula": "Al28In48B42O117P40", "method": "A stack is periodic, with two abrupt interfaces on InP(001), and has no native oxide, interlayer, hydrogen or fixed charge. Both of the channel's faces end in In. The insulator has just enough extra anions to take the electrons of the faces' cut bonds. The insulator was melted and quenched between the faces by the learned potential PET-MAD, with every mass set to 25 u, under restraints that keep the channel whole, its back bonds free of anions, the anions apart and the film unpolarised. Then r²SCAN relaxed it for up to about eight steps at one k-point, with the channel's inner planes held, and lined up the two sides by the potentials at their atoms. The insulator's edges are medians over 6 cells of the glass alone, which PET-MAD quenched and r²SCAN relaxed. They are from PBE0 with 1/ε∞ of exact exchange, in one snapshot of PET-MAD's zero-point and 300 K vibrations. The channel's edges are HSE06's at r²SCAN's lattice, with the valence edge raised as spin–orbit coupling raises r²SCAN's. The code is our DFT code, but for the channel's lattice and spin–orbit shift and the glass's ε∞, which are VASP's.", "check_against_measurements": {"summary": "This method failed its check, against internal photoemission from one group on 12 channels and photoemission from seven groups on silicon. Between channels, a change in the insulator's conduction edge over the channel's valence edge was 0.68 eV off (root mean square), where 0.5 was allowed and predicting no change gives 0.70. A change of insulator was 0.69 eV off for electrons, against 0.64, and 0.87 for holes, against 0.92. Without silica, both were about twice as far off as predicting no change. Against internal photoemission, the conduction edges of insulators other than silica lay 0.5 eV too low on silicon, on average, and 0.5 eV too high on germanium. Barriers for holes were 0.7 eV too high on average, and Al₂O₃'s and HfO₂'s on silicon 0.9 to 2.3 eV too high. Nine of the alloy channels weren't compared, SiGe among them. The channel's gap, which the barrier for electrons subtracts, is unchecked, as are the density, the permittivity and the bonds.", "properties": {}}, "caveats": ["The potential feels no long-range field, and it sets where the ions near the interface end up, and so the interface's dipole. Melting eight pairs again in r²SCAN moved their mean barriers by up to 0.7 eV, and the standard errors leave that out.", "A stack has a gap if r²SCAN gives it over 0.3 eV at its one k-point. The others are averaged in, and the mean is unsound if they are the majority.", "By our own rule, a cell is partly crystallised if its cations' strongest Bragg peak is over half a perfect crystal's. Glassy ones have 0.15 to 0.4 of it, and some lie between.", "The hybrid's gaps of these glasses can miss those of real films by about 2 eV either way. Silica's is 9.9 eV against a measured 8.9 (Afanas'ev and Stesmans, 2000)."], "this_stack": {"electron_barrier_ev": 3.467, "hole_barrier_ev": 4.024, "r2scan_gap_at_one_k_point_ev": 1.885}, "mean_of_all_stacks": {"electron_barrier_ev": 4.409, "hole_barrier_ev": 3.082, "percent_with_a_gap": 100.0}, "partly_crystallised": false, "strongest_bragg_peak_of_the_cations": 0.123, "mean_atom_of_the_channel_faces": {"bonds_to_insulator_anions": 2.5, "bonds_to_insulator_cations": 0.188, "bonds_along_the_face": 0.0, "share_with_under_four_bonds": 0.0}, "largest_force_left_ev_angstrom": 0.167, "quench_ps": 14.1, "structure_from_learned_potential": {"lattice_angstrom": [[11.81, 0.0, 0.0], [0.0, 11.81, 0.0], [0.0, 0.0, 33.638]], "sites_fractional": [["In", 0.0023, 0.9948, 0.4356], ["In", 0.2486, 0.2326, 0.4504], ["In", 0.032, 0.5236, 0.4344], ["In", 0.2398, 0.7361, 0.4343], ["In", 0.5023, 0.997, 0.4408], ["In", 0.7402, 0.2398, 0.4304], ["In", 0.4786, 0.4819, 0.4319], ["In", 0.7675, 0.7619, 0.433], ["P", 0.131, 0.3602, 0.3994], ["P", 0.3696, 0.1203, 0.3986], ["P", 0.1251, 0.8724, 0.3924], ["P", 0.3721, 0.621, 0.3904], ["P", 0.6183, 0.3711, 0.3907], ["P", 0.877, 0.1202, 0.3932], ["P", 0.6224, 0.8733, 0.395], ["P", 0.8805, 0.6217, 0.392], ["In", 0.0023, 0.2517, 0.352], ["In", 0.2506, 0.0, 0.3514], ["In", 0.9996, 0.7502, 0.3493], ["In", 0.2444, 0.4913, 0.3515], ["In", 0.4914, 0.2419, 0.3509], ["In", 0.7477, 0.9975, 0.3506], ["In", 0.4991, 0.7479, 0.3506], ["In", 0.7493, 0.4994, 0.3504], ["P", 0.125, 0.125, 0.3072], ["P", 0.375, 0.375, 0.3072], ["P", 0.125, 0.625, 0.3072], ["P", 0.375, 0.875, 0.3072], ["P", 0.625, 0.125, 0.3072], ["P", 0.875, 0.375, 0.3072], ["P", 0.625, 0.625, 0.3072], ["P", 0.875, 0.875, 0.3072], ["In", 0.0, 0.0, 0.2633], ["In", 0.25, 0.25, 0.2633], ["In", 0.0, 0.5, 0.2633], ["In", 0.25, 0.75, 0.2633], ["In", 0.5, 0.0, 0.2633], ["In", 0.75, 0.25, 0.2633], ["In", 0.5, 0.5, 0.2633], ["In", 0.75, 0.75, 0.2633], ["P", 0.125, 0.375, 0.2194], ["P", 0.375, 0.125, 0.2194], ["P", 0.125, 0.875, 0.2194], ["P", 0.375, 0.625, 0.2194], ["P", 0.625, 0.375, 0.2194], ["P", 0.875, 0.125, 0.2194], ["P", 0.625, 0.875, 0.2194], ["P", 0.875, 0.625, 0.2194], ["In", 0.0, 0.25, 0.1755], ["In", 0.25, 0.0, 0.1755], ["In", 0.0, 0.75, 0.1755], ["In", 0.25, 0.5, 0.1755], ["In", 0.5, 0.25, 0.1755], ["In", 0.75, 0.0, 0.1755], ["In", 0.5, 0.75, 0.1755], ["In", 0.75, 0.5, 0.1755], ["P", 0.125, 0.125, 0.1317], ["P", 0.375, 0.375, 0.1317], ["P", 0.125, 0.625, 0.1317], ["P", 0.375, 0.875, 0.1317], ["P", 0.625, 0.125, 0.1317], ["P", 0.875, 0.375, 0.1317], ["P", 0.625, 0.625, 0.1317], ["P", 0.875, 0.875, 0.1317], ["In", 0.0035, 0.9984, 0.087], ["In", 0.2441, 0.2576, 0.089], ["In", 0.0022, 0.5005, 0.086], ["In", 0.2535, 0.7486, 0.0869], ["In", 0.508, 0.9981, 0.0868], ["In", 0.7531, 0.2441, 0.0859], ["In", 0.5005, 0.5028, 0.0863], ["In", 0.7541, 0.7459, 0.0869], ["P", 0.124, 0.3713, 0.0409], ["P", 0.3856, 0.1442, 0.0501], ["P", 0.1371, 0.8824, 0.0421], ["P", 0.3839, 0.6367, 0.0407], ["P", 0.6287, 0.3758, 0.044], ["P", 0.8854, 0.1204, 0.0404], ["P", 0.6352, 0.8729, 0.0408], ["P", 0.8967, 0.6433, 0.0429], ["In", 0.0001, 0.2495, 0.9919], ["In", 0.2606, 0.0286, 0.007], ["In", 0.0443, 0.7496, 0.9911], ["In", 0.2443, 0.511, 0.0014], ["In", 0.4858, 0.2709, 0.9991], ["In", 0.7955, 0.9608, 0.998], ["In", 0.4805, 0.7964, 0.9926], ["In", 0.7755, 0.5003, 0.0089], ["B", 0.1091, 0.0836, 0.7202], ["O", 0.8121, 0.7302, 0.7566], ["O", 0.1119, 0.1165, 0.4696], ["O", 0.6176, 0.1346, 0.4597], ["O", 0.9839, 0.4147, 0.7798], ["O", 0.7241, 0.2131, 0.5276], ["O", 0.7113, 0.7281, 0.8996], ["O", 0.5733, 0.6134, 0.6297], ["B", 0.6748, 0.1577, 0.9537], ["Al", 0.827, 0.3394, 0.9361], ["B", 0.2389, 0.6062, 0.5874], ["O", 0.9278, 0.5192, 0.4879], ["O", 0.4886, 0.6377, 0.9498], ["O", 0.8503, 0.9346, 0.7989], ["O", 0.3777, 0.081, 0.7427], ["B", 0.826, 0.4897, 0.8666], ["O", 0.261, 0.8606, 0.7891], ["O", 0.1373, 0.6159, 0.9723], ["O", 0.9965, 0.5925, 0.7113], ["O", 0.7162, 0.0553, 0.6682], ["O", 0.4048, 0.9536, 0.9794], ["O", 0.8047, 0.6023, 0.8542], ["Al", 0.8883, 0.1388, 0.7295], ["Al", 0.3448, 0.7965, 0.8272], ["O", 0.1841, 0.328, 0.554], ["O", 0.8272, 0.994, 0.7253], ["O", 0.7537, 0.0668, 0.9486], ["O", 0.1172, 0.7595, 0.662], ["O", 0.6383, 0.5838, 0.5631], ["O", 0.8335, 0.8759, 0.5426], ["O", 0.3813, 0.9829, 0.6622], ["Al", 0.8519, 0.6038, 0.7303], ["O", 0.3528, 0.8468, 0.4606], ["O", 0.785, 0.4879, 0.6165], ["O", 0.223, 0.5197, 0.5628], ["Al", 0.0901, 0.1081, 0.6513], ["O", 0.092, 0.2305, 0.6205], ["O", 0.8105, 0.4504, 0.9031], ["O", 0.9402, 0.2223, 0.7663], ["Al", 0.0816, 0.7215, 0.7104], ["B", 0.417, 0.3699, 0.502], ["O", 0.1525, 0.1445, 0.9727], ["B", 0.7782, 0.8279, 0.6377], ["O", 0.1948, 0.1052, 0.6916], ["O", 0.3468, 0.646, 0.5999], ["Al", 0.9726, 0.8668, 0.9152], ["O", 0.118, 0.0447, 0.7562], ["Al", 0.4321, 0.6484, 0.6456], ["O", 0.5932, 0.8539, 0.943], ["B", 0.6699, 0.582, 0.4865], ["B", 0.7619, 0.9139, 0.5678], ["B", 0.6988, 0.1712, 0.6848], ["B", 0.3852, 0.6589, 0.9326], ["O", 0.4025, 0.1866, 0.657], ["O", 0.7365, 0.6736, 0.4839], ["B", 0.5, 0.6314, 0.8074], ["O", 0.5421, 0.1022, 0.6202], ["Al", 0.1846, 0.193, 0.5744], ["Al", 0.33, 0.7778, 0.7509], ["O", 0.977, 0.7104, 0.5067], ["B", 0.4369, 0.4065, 0.9347], ["O", 0.353, 0.7918, 0.5307], ["O", 0.5649, 0.5698, 0.4738], ["B", 0.0923, 0.062, 0.5062], ["O", 0.7768, 0.9202, 0.6104], ["O", 0.4098, 0.7083, 0.7904], ["O", 0.1933, 0.2229, 0.908], ["B", 0.5169, 0.1754, 0.6511], ["O", 0.3422, 0.7595, 0.9442], ["Al", 0.8854, 0.8615, 0.7558], ["O", 0.5612, 0.1334, 0.9623], ["O", 0.214, 0.4986, 0.7033], ["O", 0.4597, 0.5643, 0.8362], ["O", 0.9292, 0.2266, 0.9326], ["O", 0.5256, 0.3329, 0.5028], ["B", 0.2762, 0.5901, 0.7067], ["O", 0.778, 0.8634, 0.6767], ["O", 0.8871, 0.3932, 0.9804], ["O", 0.5143, 0.036, 0.8897], ["O", 0.1152, 0.8476, 0.9283], ["O", 0.41, 0.3808, 0.8983], ["B", 0.7811, 0.8963, 0.828], ["O", 0.3707, 0.3872, 0.9694], ["O", 0.2906, 0.3972, 0.8317], ["Al", 0.0741, 0.464, 0.6955], ["O", 0.7728, 0.7225, 0.6262], ["O", 0.755, 0.5708, 0.6949], ["O", 0.8662, 0.4223, 0.8364], ["O", 0.0369, 0.958, 0.5006], ["O", 0.4968, 0.9105, 0.4993], ["Al", 0.5249, 0.9725, 0.545], ["O", 0.5024, 0.1192, 0.5346], ["Al", 0.1936, 0.9983, 0.7985], ["Al", 0.4306, 0.4192, 0.8477], ["O", 0.0081, 0.105, 0.6983], ["B", 0.3948, 0.8419, 0.4983], ["B", 0.1551, 0.9578, 0.6146], ["O", 0.2277, 0.6856, 0.7282], ["O", 0.876, 0.8793, 0.4578], ["O", 0.9101, 0.7608, 0.888], ["Al", 0.7233, 0.595, 0.6473], ["B", 0.0317, 0.333, 0.6305], ["B", 0.8917, 0.4546, 0.7991], ["B", 0.8362, 0.3873, 0.6088], ["B", 0.5224, 0.2364, 0.8107], ["O", 0.2005, 0.8534, 0.6059], ["O", 0.3654, 0.4019, 0.5362], ["O", 0.3405, 0.9542, 0.9011], ["O", 0.8265, 0.5343, 0.7783], ["Al", 0.3805, 0.0621, 0.6127], ["O", 0.3958, 0.844, 0.712], ["O", 0.1865, 0.5493, 0.8597], ["B", 0.15, 0.7566, 0.6246], ["O", 0.7124, 0.9537, 0.8518], ["B", 0.7752, 0.9705, 0.6905], ["B", 0.573, 0.5524, 0.9555], ["O", 0.0526, 0.1678, 0.8612], ["O", 0.7505, 0.1645, 0.8798], ["B", 0.8337, 0.4475, 0.4829], ["O", 0.1159, 0.3593, 0.8648], ["Al", 0.6864, 0.0544, 0.6119], ["O", 0.3624, 0.3813, 0.4651], ["Al", 0.3929, 0.7961, 0.5824], ["Al", 0.6462, 0.0842, 0.8577], ["Al", 0.8564, 0.1151, 0.9092], ["O", 0.6669, 0.5896, 0.9725], ["B", 0.3727, 0.1333, 0.7793], ["O", 0.7793, 0.2136, 0.7063], ["O", 0.3389, 0.1485, 0.9486], ["O", 0.6057, 0.646, 0.7948], ["O", 0.1466, 0.6624, 0.6012], ["B", 0.2011, 0.4302, 0.8521], ["O", 0.759, 0.1724, 0.5965], ["O", 0.5379, 0.7532, 0.5779], ["B", 0.2562, 0.6206, 0.8776], ["O", 0.5473, 0.4455, 0.9442], ["O", 0.4182, 0.7977, 0.6429], ["B", 0.2569, 0.4146, 0.5506], ["O", 0.1043, 0.9809, 0.8406], ["O", 0.0138, 0.8264, 0.7356], ["O", 0.0513, 0.9788, 0.6293], ["O", 0.9618, 0.0097, 0.8923], ["B", 0.3864, 0.1563, 0.5346], ["Al", 0.4464, 0.0479, 0.9399], ["Al", 0.5939, 0.2054, 0.5047], ["O", 0.4478, 0.8848, 0.846], ["Al", 0.2517, 0.8359, 0.912], ["O", 0.8851, 0.5834, 0.5525], ["O", 0.1167, 0.1006, 0.5424], ["Al", 0.7609, 0.5082, 0.5581], ["O", 0.7062, 0.2659, 0.9539], ["B", 0.9303, 0.6124, 0.5176], ["B", 0.8116, 0.7198, 0.8718], ["O", 0.3801, 0.6029, 0.69], ["O", 0.2224, 0.057, 0.6137], ["O", 0.7334, 0.4794, 0.5035], ["O", 0.0791, 0.4247, 0.6449], ["O", 0.914, 0.8657, 0.9648], ["O", 0.4342, 0.2297, 0.7836], ["O", 0.7967, 0.3539, 0.5701], ["B", 0.654, 0.7933, 0.9209], ["B", 0.4347, 0.9577, 0.8758], ["O", 0.3041, 0.0905, 0.808], ["O", 0.6638, 0.9795, 0.5627], ["O", 0.8426, 0.3606, 0.4585], ["O", 0.0296, 0.3389, 0.7177], ["O", 0.262, 0.7401, 0.8677], ["O", 0.9151, 0.3239, 0.6262], ["O", 0.5988, 0.221, 0.6745], ["Al", 0.9327, 0.8493, 0.5055], ["Al", 0.7508, 0.6567, 0.8017], ["B", 0.0449, 0.0521, 0.8635], ["B", 0.584, 0.6535, 0.5874], ["B", 0.2273, 0.1739, 0.9422], ["Al", 0.3436, 0.0954, 0.6953], ["O", 0.3299, 0.5884, 0.9075], ["O", 0.3342, 0.1674, 0.5003], ["O", 0.342, 0.1674, 0.5724], ["O", 0.7796, 0.7766, 0.8335], ["O", 0.5846, 0.1408, 0.8163], ["B", 0.7588, 0.2392, 0.5639], ["O", 0.5386, 0.3353, 0.8298], ["B", 0.9862, 0.3224, 0.7548], ["O", 0.1603, 0.6067, 0.459], ["B", 0.3985, 0.8712, 0.6736], ["B", 0.1202, 0.2503, 0.8779], ["O", 0.4213, 0.948, 0.5809]]}, "structure_after_r2scan": {"lattice_angstrom": [[11.81, 0.0, 0.0], [0.0, 11.81, 0.0], [0.0, 0.0, 33.638]], "sites_fractional": [["In", 0.9971, 0.9893, 0.4379], ["In", 0.2363, 0.2295, 0.4507], ["In", 0.0291, 0.5264, 0.436], ["In", 0.2401, 0.7318, 0.4326], ["In", 0.4998, 0.9935, 0.4381], ["In", 0.7365, 0.2351, 0.432], ["In", 0.4731, 0.4727, 0.4354], ["In", 0.7644, 0.757, 0.4345], ["P", 0.1245, 0.3613, 0.4006], ["P", 0.3654, 0.1216, 0.3996], ["P", 0.1227, 0.8723, 0.3934], ["P", 0.3735, 0.6137, 0.3913], ["P", 0.6163, 0.3694, 0.3927], ["P", 0.8744, 0.1166, 0.3946], ["P", 0.6223, 0.8693, 0.3949], ["P", 0.8778, 0.6201, 0.3927], ["In", 0.9988, 0.2492, 0.3523], ["In", 0.2491, 0.9992, 0.3515], ["In", 0.9978, 0.749, 0.3496], ["In", 0.2422, 0.4885, 0.3516], ["In", 0.4903, 0.2416, 0.3512], ["In", 0.7467, 0.9958, 0.3505], ["In", 0.4966, 0.7448, 0.3505], ["In", 0.7468, 0.4968, 0.3507], ["P", 0.125, 0.125, 0.3072], ["P", 0.375, 0.375, 0.3072], ["P", 0.125, 0.625, 0.3072], ["P", 0.375, 0.875, 0.3072], ["P", 0.625, 0.125, 0.3072], ["P", 0.875, 0.375, 0.3072], ["P", 0.625, 0.625, 0.3072], ["P", 0.875, 0.875, 0.3072], ["In", 0.0, 0.0, 0.2633], ["In", 0.25, 0.25, 0.2633], ["In", 0.0, 0.5, 0.2633], ["In", 0.25, 0.75, 0.2633], ["In", 0.5, 0.0, 0.2633], ["In", 0.75, 0.25, 0.2633], ["In", 0.5, 0.5, 0.2633], ["In", 0.75, 0.75, 0.2633], ["P", 0.125, 0.375, 0.2194], ["P", 0.375, 0.125, 0.2194], ["P", 0.125, 0.875, 0.2194], ["P", 0.375, 0.625, 0.2194], ["P", 0.625, 0.375, 0.2194], ["P", 0.875, 0.125, 0.2194], ["P", 0.625, 0.875, 0.2194], ["P", 0.875, 0.625, 0.2194], ["In", 0.0, 0.25, 0.1755], ["In", 0.25, 0.0, 0.1755], ["In", 0.0, 0.75, 0.1755], ["In", 0.25, 0.5, 0.1755], ["In", 0.5, 0.25, 0.1755], ["In", 0.75, 0.0, 0.1755], ["In", 0.5, 0.75, 0.1755], ["In", 0.75, 0.5, 0.1755], ["P", 0.125, 0.125, 0.1317], ["P", 0.375, 0.375, 0.1317], ["P", 0.125, 0.625, 0.1317], ["P", 0.375, 0.875, 0.1317], ["P", 0.625, 0.125, 0.1317], ["P", 0.875, 0.375, 0.1317], ["P", 0.625, 0.625, 0.1317], ["P", 0.875, 0.875, 0.1317], ["In", 0.0005, 0.0006, 0.0872], ["In", 0.2404, 0.2604, 0.0895], ["In", 0.9995, 0.5026, 0.0863], ["In", 0.2489, 0.752, 0.0871], ["In", 0.5033, 0.0017, 0.088], ["In", 0.7508, 0.2465, 0.0868], ["In", 0.4957, 0.507, 0.0872], ["In", 0.7507, 0.7492, 0.0877], ["P", 0.1184, 0.3719, 0.0411], ["P", 0.3811, 0.1463, 0.051], ["P", 0.1314, 0.8843, 0.042], ["P", 0.3782, 0.6386, 0.0413], ["P", 0.6255, 0.3804, 0.0463], ["P", 0.8781, 0.1216, 0.0414], ["P", 0.6273, 0.8753, 0.0433], ["P", 0.8937, 0.6478, 0.044], ["In", 0.9885, 0.2525, 0.9935], ["In", 0.2527, 0.0333, 0.0081], ["In", 0.0338, 0.7524, 0.9919], ["In", 0.2364, 0.5143, 0.0027], ["In", 0.4839, 0.2758, 0.0028], ["In", 0.7817, 0.9635, 0.0004], ["In", 0.4732, 0.8003, 0.996], ["In", 0.7658, 0.5101, 0.011], ["B", 0.0824, 0.072, 0.7242], ["O", 0.7932, 0.721, 0.7603], ["O", 0.098, 0.1135, 0.4721], ["O", 0.6112, 0.129, 0.4609], ["O", 0.9542, 0.4014, 0.7862], ["O", 0.7043, 0.2015, 0.5316], ["O", 0.6866, 0.7259, 0.9016], ["O", 0.5664, 0.5984, 0.632], ["B", 0.6623, 0.1614, 0.9561], ["Al", 0.8119, 0.3445, 0.94], ["B", 0.2424, 0.6047, 0.5985], ["O", 0.9214, 0.5176, 0.4891], ["O", 0.4777, 0.6526, 0.9515], ["O", 0.829, 0.9313, 0.8016], ["O", 0.3571, 0.0802, 0.743], ["B", 0.8011, 0.4909, 0.8714], ["O", 0.2388, 0.8559, 0.7938], ["O", 0.1265, 0.6172, 0.9742], ["O", 0.9806, 0.5799, 0.7192], ["O", 0.6944, 0.0362, 0.6709], ["O", 0.3969, 0.9549, 0.9812], ["O", 0.7835, 0.6019, 0.8572], ["Al", 0.8596, 0.1255, 0.7343], ["Al", 0.3262, 0.7944, 0.8313], ["O", 0.1845, 0.3288, 0.5698], ["O", 0.8062, 0.9783, 0.7281], ["O", 0.7428, 0.073, 0.9518], ["O", 0.0801, 0.7488, 0.6663], ["O", 0.6259, 0.5577, 0.5658], ["O", 0.817, 0.8694, 0.5437], ["O", 0.3535, 0.9598, 0.6639], ["Al", 0.834, 0.5927, 0.7354], ["O", 0.3609, 0.8461, 0.4551], ["O", 0.7785, 0.4756, 0.62], ["O", 0.2619, 0.513, 0.577], ["Al", 0.0605, 0.0972, 0.6558], ["O", 0.077, 0.2209, 0.6272], ["O", 0.7894, 0.4592, 0.9089], ["O", 0.9091, 0.2114, 0.7706], ["Al", 0.0605, 0.7115, 0.7157], ["B", 0.4043, 0.3616, 0.5031], ["O", 0.1373, 0.1464, 0.9745], ["B", 0.7653, 0.8133, 0.6389], ["O", 0.167, 0.0827, 0.6946], ["O", 0.3389, 0.6754, 0.6078], ["Al", 0.9512, 0.8677, 0.9176], ["O", 0.0912, 0.0381, 0.7608], ["Al", 0.4376, 0.6611, 0.6511], ["O", 0.5919, 0.8643, 0.9473], ["B", 0.6637, 0.5759, 0.4878], ["B", 0.7434, 0.9033, 0.5688], ["B", 0.6718, 0.1504, 0.6876], ["B", 0.3701, 0.6656, 0.936], ["O", 0.3754, 0.1633, 0.6572], ["O", 0.7307, 0.6669, 0.4854], ["B", 0.4793, 0.6285, 0.8108], ["O", 0.5176, 0.0762, 0.6223], ["Al", 0.1682, 0.1855, 0.5803], ["Al", 0.3073, 0.7738, 0.7557], ["O", 0.9667, 0.7066, 0.5127], ["B", 0.4376, 0.4132, 0.938], ["O", 0.3584, 0.7691, 0.5219], ["O", 0.557, 0.5648, 0.477], ["B", 0.0745, 0.0651, 0.5095], ["O", 0.7551, 0.9049, 0.6117], ["O", 0.3883, 0.7041, 0.7944], ["O", 0.178, 0.2298, 0.9108], ["B", 0.4896, 0.1511, 0.6525], ["O", 0.3213, 0.7628, 0.9476], ["Al", 0.8664, 0.852, 0.7601], ["O", 0.5495, 0.1358, 0.9648], ["O", 0.1999, 0.4941, 0.7077], ["O", 0.442, 0.5626, 0.8403], ["O", 0.9128, 0.2323, 0.934], ["O", 0.5139, 0.3267, 0.5004], ["B", 0.2593, 0.5885, 0.708], ["O", 0.7697, 0.8485, 0.6779], ["O", 0.8748, 0.3966, 0.9838], ["O", 0.4942, 0.0343, 0.8928], ["O", 0.0937, 0.8448, 0.9303], ["O", 0.4137, 0.38, 0.902], ["B", 0.7586, 0.8946, 0.8307], ["O", 0.3724, 0.3914, 0.9725], ["O", 0.2783, 0.3909, 0.8384], ["Al", 0.0605, 0.4521, 0.7035], ["O", 0.7649, 0.7075, 0.6277], ["O", 0.7427, 0.5598, 0.6983], ["O", 0.8349, 0.4167, 0.8423], ["O", 0.0243, 0.9582, 0.5059], ["O", 0.4941, 0.9087, 0.499], ["Al", 0.5092, 0.9716, 0.5451], ["O", 0.4831, 0.1161, 0.5357], ["Al", 0.1726, 0.9939, 0.8021], ["Al", 0.4197, 0.4167, 0.8515], ["O", 0.9813, 0.0983, 0.703], ["B", 0.4006, 0.8345, 0.4925], ["B", 0.1167, 0.9452, 0.6168], ["O", 0.2096, 0.6829, 0.7306], ["O", 0.8733, 0.8725, 0.46], ["O", 0.885, 0.7638, 0.8905], ["Al", 0.7162, 0.5821, 0.6502], ["B", 0.0135, 0.3211, 0.6369], ["B", 0.8619, 0.4443, 0.8045], ["B", 0.822, 0.373, 0.6123], ["B", 0.502, 0.2338, 0.8123], ["O", 0.1506, 0.8382, 0.6076], ["O", 0.3594, 0.3819, 0.5396], ["O", 0.3166, 0.9539, 0.9023], ["O", 0.8009, 0.525, 0.7829], ["Al", 0.3543, 0.0324, 0.6138], ["O", 0.3778, 0.847, 0.7202], ["O", 0.1738, 0.5463, 0.8643], ["B", 0.1201, 0.7425, 0.6297], ["O", 0.6929, 0.9529, 0.8552], ["B", 0.7581, 0.9538, 0.6925], ["B", 0.5634, 0.5695, 0.9591], ["O", 0.0374, 0.167, 0.8648], ["O", 0.7292, 0.1644, 0.8826], ["B", 0.8301, 0.4423, 0.4839], ["O", 0.0961, 0.3598, 0.8668], ["Al", 0.6645, 0.038, 0.6147], ["O", 0.3457, 0.382, 0.4679], ["Al", 0.3977, 0.7729, 0.5717], ["Al", 0.6254, 0.083, 0.861], ["Al", 0.8393, 0.1201, 0.9112], ["O", 0.6518, 0.6091, 0.9791], ["B", 0.3519, 0.1307, 0.7799], ["O", 0.7488, 0.1953, 0.7102], ["O", 0.3227, 0.147, 0.9505], ["O", 0.5841, 0.6424, 0.7971], ["O", 0.1406, 0.6399, 0.6112], ["B", 0.1863, 0.4281, 0.8565], ["O", 0.7335, 0.1607, 0.6011], ["O", 0.5372, 0.7335, 0.579], ["B", 0.2433, 0.6181, 0.8822], ["O", 0.5434, 0.4634, 0.9467], ["O", 0.4731, 0.8008, 0.6595], ["B", 0.2645, 0.405, 0.5616], ["O", 0.0872, 0.9787, 0.8451], ["O", 0.9966, 0.8167, 0.742], ["O", 0.0147, 0.9755, 0.6315], ["O", 0.9426, 0.0116, 0.8952], ["B", 0.3654, 0.1482, 0.5367], ["Al", 0.4354, 0.0521, 0.9431], ["Al", 0.5796, 0.1988, 0.5052], ["O", 0.4297, 0.883, 0.8492], ["Al", 0.2312, 0.8361, 0.9148], ["O", 0.8759, 0.5687, 0.5548], ["O", 0.0907, 0.1142, 0.545], ["Al", 0.7526, 0.4921, 0.5589], ["O", 0.6906, 0.2709, 0.9573], ["B", 0.9206, 0.606, 0.5205], ["B", 0.7874, 0.7202, 0.8744], ["O", 0.3588, 0.6062, 0.6891], ["O", 0.1951, 0.0363, 0.6153], ["O", 0.7278, 0.4712, 0.5041], ["O", 0.0538, 0.4127, 0.6533], ["O", 0.8973, 0.8679, 0.9673], ["O", 0.4142, 0.2264, 0.7851], ["O", 0.7796, 0.3397, 0.574], ["B", 0.6413, 0.7985, 0.9238], ["B", 0.4131, 0.957, 0.8788], ["O", 0.2831, 0.0873, 0.8085], ["O", 0.6458, 0.9701, 0.5642], ["O", 0.8422, 0.3526, 0.4611], ["O", 0.0215, 0.3266, 0.7269], ["O", 0.2456, 0.7365, 0.8717], ["O", 0.8985, 0.3058, 0.6294], ["O", 0.5706, 0.1965, 0.6766], ["Al", 0.9238, 0.8457, 0.5085], ["Al", 0.7287, 0.6515, 0.805], ["B", 0.0273, 0.0517, 0.8672], ["B", 0.5779, 0.6318, 0.59], ["B", 0.212, 0.1757, 0.944], ["Al", 0.3157, 0.0762, 0.6962], ["O", 0.3173, 0.5884, 0.9123], ["O", 0.3125, 0.1692, 0.5034], ["O", 0.3208, 0.1431, 0.5748], ["O", 0.7542, 0.7749, 0.8359], ["O", 0.5604, 0.1367, 0.8199], ["B", 0.7377, 0.226, 0.5681], ["O", 0.5227, 0.335, 0.8295], ["B", 0.9631, 0.3096, 0.7613], ["O", 0.1503, 0.6169, 0.4619], ["B", 0.4033, 0.8644, 0.682], ["B", 0.1033, 0.2516, 0.8808], ["O", 0.4046, 0.924, 0.5793]]}, "definitions": "The barrier for holes is the channel's valence edge less the insulator's, and that for electrons is the insulator's conduction edge less the channel's. By our own rule, the glass's valence edge passes over one filled level for every 20 anions, which in oxides usually puts it 0.2 to 0.7 eV under the highest, and with nitrogen can put it further. Its conduction edge passes over up to as many empty levels that are spread over fewer than ten atoms.", "run_times": ["r²SCAN and HSE06 on the channel's crystal in our DFT code (8 atoms): 28 s on 16 vCPUs (AMD EPYC).", "melt, quench and vibrations of the glass with PET-MAD, 6 runs (125 atoms): 2,730 to 4,845 s each on 4 vCPUs (AMD EPYC).", "r²SCAN relaxation of the glass in our DFT code, 6 runs (125 atoms): 120 to 436 s each on 16 vCPUs (AMD EPYC, Intel Xeon).", "levels of the glass in our DFT code, once with HSE06 and twice with dielectric-dependent PBE0, 6 runs (125 atoms): 251 to 324 s each on 16 vCPUs (AMD EPYC, Intel Xeon).", "melt and quench of the insulator on the channel with PET-MAD, 10 runs (275 atoms): 1,328 to 2,486 s each on 16 vCPUs (AMD EPYC).", "r²SCAN relaxation of the stack in our DFT code, 10 runs (275 atoms): 223 to 358 s each on 16 vCPUs (AMD EPYC, Intel Xeon)."]}